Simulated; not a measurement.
{"material": "amorphous Ni₅₀B₄₀Ta₁₀", "nominal_atomic_percent": {"B": 40.0, "Ni": 50.0, "Ta": 10.0}, "how_its_cells_were_made": "The learned potential PET-MAD-S 1.6 cooled 6 melts of about 100 atoms (starting temperature 3000 to 3700 K) at 81 to 100 K/ps, with its pressure corrected to DFT's, to 45% of their starting temperature, and then to 300 K in a few ps. VASP, in r²SCAN at one k-point, without spin, then relaxed each glass's atoms and volume at 0 K. So fast a quench leaves more disorder than a real glass has, and the composition may really crystallise or unmix.", "cell": "Number 4 of 6. One cell's values scatter about the glass's.", "atoms_in_the_cell": {"B": 40, "Ni": 50, "Ta": 10}, "structure": {"method": "A learned potential's quench, relaxed in r²SCAN by VASP.", "cubic_cell_side_angstrom": 9.774, "positions_angstrom": {"B": [[3.14, 1.24, 1.55], [5.79, 0.27, 7.2], [4.63, 6.33, 2.06], [5.86, 2.7, 1.6], [4.06, 2.79, 1.98], [8.34, 1.22, 8.93], [2.43, 5.81, 7.25], [8.25, 5.32, 8.18], [8.82, 2.66, 4.76], [5.47, 6.16, 3.7], [7.54, 6.45, 9.38], [6.97, 8.85, 4.01], [0.6, 6.01, 1.1], [0.44, 7.08, 5.35], [5.35, 8.37, 7.07], [7.36, 5.67, 3.26], [9.4, 1.79, 3.43], [7.06, 6.14, 5.63], [5.45, 5.11, 6.84], [3.42, 3.86, 9.04], [4.22, 1.31, 4.7], [4.68, 8.08, 1.43], [0.57, 5.37, 7.65], [0.06, 4.26, 1.58], [1.65, 4.88, 2.02], [8.48, 2.85, 8.25], [0.21, 8.67, 8.42], [3.96, 3.12, 5.04], [3.62, 7.2, 9.71], [4.59, 1.43, 7.76], [8.91, 1.25, 1.93], [9.12, 5.24, 3.09], [2.17, 3.44, 5.18], [3.85, 8.5, 5.91], [7.13, 3.0, 5.01], [3.1, 2.15, 8.42], [6.23, 8.84, 0.85], [8.49, 9.27, 4.82], [2.14, 7.92, 3.23], [1.87, 0.54, 0.54]], "Ni": [[9.5, 6.84, 9.16], [3.57, 7.55, 7.63], [2.54, 7.16, 5.22], [7.19, 4.02, 6.95], [5.35, 2.7, 3.6], [3.84, 4.65, 1.0], [1.04, 0.69, 2.56], [2.15, 9.38, 6.82], [8.8, 6.38, 6.59], [8.43, 7.14, 4.18], [2.92, 9.06, 1.75], [1.0, 6.25, 3.51], [7.11, 0.99, 0.98], [0.59, 7.94, 1.71], [5.11, 6.81, 5.64], [4.54, 2.22, 0.13], [6.44, 7.53, 2.63], [1.18, 5.18, 5.72], [3.63, 4.85, 6.11], [4.17, 7.71, 3.46], [1.98, 3.76, 7.68], [1.94, 8.53, 9.36], [4.33, 5.55, 8.48], [5.37, 9.48, 5.09], [7.16, 8.23, 6.02], [1.15, 7.27, 7.27], [3.04, 1.92, 6.39], [0.72, 3.68, 3.65], [9.61, 0.09, 0.38], [6.48, 1.82, 8.47], [9.51, 9.0, 6.51], [2.86, 2.14, 3.48], [5.56, 2.01, 5.98], [8.03, 7.95, 0.94], [2.04, 5.77, 9.25], [8.52, 9.3, 2.76], [2.95, 9.57, 4.42], [2.61, 6.66, 1.67], [9.69, 4.37, 9.16], [5.83, 4.6, 4.9], [5.88, 4.79, 2.23], [8.99, 2.54, 0.48], [8.27, 5.62, 1.29], [4.81, 3.41, 7.72], [8.35, 4.72, 4.85], [0.65, 8.67, 4.26], [6.55, 6.51, 7.66], [9.63, 3.35, 6.6], [7.28, 1.13, 4.07], [5.71, 6.79, 0.29]], "Ta": [[6.59, 4.18, 9.51], [5.11, 0.39, 2.53], [3.38, 4.85, 3.57], [0.79, 1.33, 8.15], [4.53, 9.41, 9.17], [0.88, 1.25, 5.2], [7.5, 8.9, 8.53], [1.89, 2.87, 0.7], [7.98, 1.27, 6.55], [7.88, 3.29, 2.61]]}}, "density": {"method": "The volume that VASP's r²SCAN gave after the learned potential's quench.", "known_error": "Against 31 measured amorphous metals it was 3% high on average, and its root-mean-square error in a change was 9%.", "g_per_cm3": 9.2}, "resistivity": {"method": "Calculated by the Kubo–Greenwood formula, in r²SCAN without spin, by our plane-wave PAW DFT code, at 500 eV on a shifted 3×3×3 mesh. The formula's delta function is broadened to a half-width of 0.1 eV at 1/e of its height. The conductivity is averaged over the axes. The structure is VASP's relaxed one, with no thermal motion, so the temperature enters only by the Fermi function. Spin–orbit coupling, localisation beyond the cell, and a real sample's impurities, voids and surfaces are left out.", "known_error": "It narrowly missed our bar on 93 measured amorphous metals with under 40% of Mn, Fe and Co. It was about 10% low on average, and the root-mean-square error of the logarithm was 26% (32% among films), against 53% for one constant. By a split made afterwards, the 71 that are based on transition metals give 21% against 28%, with 83% of clearly different pairs in the right order, where our bar is 85%. All ten that measure over 300 µΩ cm came out at 0.4 to 0.7 of that. Only one of the 93 held nitrogen, and none was a boride or phosphide of an early transition metal.", "at_300_k_microohm_cm": 182.0, "at_other_broadenings_microohm_cm": {"0.05 eV": 209.0, "0.2 eV": 177.0, "0.4 eV": 177.0}, "notes_on_the_results": {"cautions": ["Among the checked alloys that were calculated at 100 to 200 µΩ cm, one constant did as well as this method (22%), so a small difference from another such alloy may not be real."]}}, "density_of_states": {"method": "Our sums over the same levels, in r²SCAN without spin, by our plane-wave PAW DFT code, each broadened by exp(−x²/s²) with s = 0.15 eV, and counting both spins.", "known_error": "It wasn't checked against measurements. A measured Sommerfeld coefficient is larger than the bare one, by the electrons' coupling to vibrations and spins.", "at_the_fermi_level_per_ev_and_atom": 0.45}, "run_times": ["r²SCAN ground state and Kubo–Greenwood sums in our DFT code (100 atoms): 138 s on 16 vCPUs (AMD EPYC)."]}